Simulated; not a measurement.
{"formula": "TaV2Mo2", "space_group": "R-3m", "property": "relaxed structure and formation energy", "method": {"name": "r²SCAN", "program": "dft", "known_error": "On alloys and other crystals with few anions or none in our tests, it missed measured formation enthalpies by 0.05 eV per atom and volumes by 1.5% on average. Its competing phases and elements may have used any of our builds. Put on one zero, their energies agreed within 0.13 meV per atom in nine of ten, but about one magnetic run in fifty ended in another state."}, "notes": ["A learned potential took the relaxation's first steps, and DFT finished it. No distortion of lower symmetry was looked for, except any that an order of spins or orbitals brings, so the crystal may be unstable against one.", "The values with spin–orbit coupling rest on a further run, with no atom moved. All the others leave it out.", "The hull is built from a list of measured and predicted phases of these elements, in the same method. Most of those were relaxed by a learned potential and then loosely by DFT, which in a few left the potential's cell as it was.", "In our tests the cohesive energies of 22 transition metals missed by 0.4 eV per atom on average, and a compound carries its elements' errors in proportion.", "The states at the Fermi level are averaged over about 0.1 eV.", "The formation energy is relative to bcc Ta, bcc V and bcc Mo.", "Our list of phases has no other structure of this formula, so none was compared."], "structure": {"cell": {"a": 4.354, "c": 13.827}, "sites": [["Ta", "3a", 0, 0, 0], ["V", "6c", 0, 0, 0.2052], ["Mo", "6c", 0, 0, 0.4044]], "relaxed_in": "r²SCAN", "before_relaxation": {"source": "a calculated one from the Alexandria database", "space_group": "R-3m", "cell": {"a": 4.393, "c": 13.807}, "sites": [["Ta", "3a", 0, 0, 0], ["V", "6c", 0, 0, 0.2046], ["Mo", "6c", 0, 0, 0.4041]]}}, "values": {"formation_energy_eV_per_atom": -0.118, "energy_above_hull_meV_per_atom": 46, "cohesive_energy_eV_per_atom": 5.83, "band_gap_eV": 0.0, "states_at_fermi_level_per_eV_per_atom": 0.8, "unenhanced_sommerfeld_coefficient_mJ_per_K2_per_mol_of_atoms": 1.87, "density_g_per_cm3": 10.42, "volume_Å3_per_atom": 15.13, "magnetic_order": "none", "formation_energy_with_spin_orbit_eV_per_atom": -0.119, "band_gap_with_spin_orbit_eV": 0.0, "states_at_fermi_level_with_spin_orbit_per_eV_per_atom": 0.79, "dimensions_of_bonding": 3, "is_polar": false, "nearest_neighbours_Å": {"V–Mo": 2.63, "Ta–Mo": 2.7}, "neighbours": {"Ta": "6 Mo at 2.70 Å and 8 V (2 at 2.84 and 6 at 3.08 Å)", "V": "7 Mo (3 at 2.63, 1 at 2.76 and 3 at 3.12 Å), 3 V at 2.73 Å and 4 Ta (1 at 2.84 and 3 at 3.08 Å)", "Mo": "7 V (3 at 2.63, 1 at 2.76 and 3 at 3.12 Å), 4 Mo (1 at 2.64 and 3 at 3.19 Å) and 3 Ta at 2.70 Å"}, "lowest_mixture_of_other_formulas": [{"formula": "Ta2V3Mo", "space_group": "R-3m", "share_of_atoms": 0.462, "formation_energy_eV_per_atom": -0.18, "structure_is_from": "Alexandria"}, {"formula": "V2Mo3", "space_group": "R-3m", "share_of_atoms": 0.423, "formation_energy_eV_per_atom": -0.137, "structure_is_from": "Alexandria"}, {"formula": "Ta2Mo3", "space_group": "I4/mmm", "share_of_atoms": 0.115, "formation_energy_eV_per_atom": -0.199, "structure_is_from": "Alexandria"}], "energy_above_that_mixture_meV_per_atom": 46}, "notes_on_the_results": {"notes": ["No lower state came from starting with parallel or opposed spins."]}, "run_times": {"relaxation_and_ground_state": ["The learned potential PET-OMat, first guess at the structure, which DFT may not use (5 atoms): 12 s on 4 vCPUs (AMD EPYC).", "r²SCAN single point, 10 runs: from 6 s (5 atoms, 128 k-points, spin-polarised) to 16 s (10 atoms, 256 k-points, spin-polarised, light settings) on 4 vCPUs (AMD EPYC), summing to 1.7 min.", "r²SCAN single point, 2 runs (10 atoms, spin-polarised, light settings): 10 s (224 k-points) and 15 s (256 k-points) on 16 vCPUs (AMD EPYC).", "r²SCAN relaxation (5 atoms, 675 k-points, 8 steps): 15 s on 4 vCPUs (AMD EPYC).", "r²SCAN relaxation (5 atoms, 1,600 k-points, 7 steps): 10 s on 16 vCPUs (AMD EPYC).", "r²SCAN single point with band energies (5 atoms, 675 k-points, bands at 292 k-points): 15 s on 4 vCPUs (AMD EPYC).", "r²SCAN single point with density of states (5 atoms, 245 k-points, 1,960-point k-mesh for the density of states): 10 s on 4 vCPUs (AMD EPYC).", "r²SCAN+SOC single point with density of states (5 atoms, 245 k-points, 1,960-point k-mesh for the density of states): 13 s on 16 vCPUs (AMD EPYC).", "Together these used 23 vCPU-minutes."]}}